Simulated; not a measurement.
{"formula": "BaSr2PdO5", "space_group": "Immm", "property": "lattice thermal conductivity", "of": {"temperature_K": 300}, "method": {"name": "harmonic phonons by finite displacements in r²SCAN", "program": "Our DFT code for the forces and phonopy 4.13 for the interpolation, with our own scripts for the force constants and sums", "known_error": "In our tests of r²SCAN, 11 of 136 crystals with a measured structure had an imaginary mode, and in 7 crystals whose lowest mode was at 20i to 73i cm⁻¹, VASP's lay within 9 cm⁻¹ of it."}, "notes": ["The electrons are smeared by 0.15 eV, which weakens any anomaly that comes from the Fermi surface.", "In a metal an imaginary mode can depend on the functional: in our test on a compound without moments, one of about 70i cm⁻¹ in r²SCAN was a real 75 in PBEsol.", "The k-points can move a metal's low modes far: in our tests a denser mesh raised one by half in one metal, and made a large imaginary one real in another.", "Wavevectors q are in the reciprocal axes of the conventional cell."], "caution": "Some of these results are doubtful; see the notes after them.", "values": {"conductivity_W_per_m_K": null}, "structure": {"cell": {"a": 3.949, "b": 5.943, "c": 11.705}, "sites": [["Ba", "2a", 0, 0, 0], ["Sr", "4j", 0.5, 0, 0.2895], ["Pd", "2c", 0.5, 0.5, 0], ["O", "2d", 0.5, 0, 0.5], ["O", "8l", 0, 0.2356, 0.3726]], "relaxed_in": "r²SCAN", "starting_structure": "a calculated one, made by putting other elements into a structure from the Materials Project or the Crystallography Open Database and relaxing it with the learned potential PET-OMat"}, "ground_state": {"method": "r²SCAN", "program": "our DFT code", "energy_above_hull_meV_per_atom": 28, "magnetic_order": "none"}, "notes_on_the_results": {"notes": ["No conductivity was calculated, since the Boltzmann equation needs every phonon to be real.", "The imaginary modes weren't calculated again with more k-points, although too few can make one where the bands are steep.", "There are imaginary modes at 5 of the 5 wavevectors that were calculated. The lowest calculated mode is 339i cm⁻¹ at q = (1/2, 0, 1/2). It has 100% of its kinetic energy on O, and moves the atoms mostly along b. O moves furthest. So the crystal, as calculated, would distort at 0 K.", "The remaining notes are on the crystal's structure and ground state.", "The ground state's bands, in r²SCAN, touch or overlap only slightly, and that functional can close a real gap."]}, "run_times": {"this_property": ["Our DFT code, r²SCAN single point (9 atoms, 480 k-points): 24 s on 4 vCPUs (AMD EPYC).", "Our DFT code, r²SCAN single point, 45 runs: from 13 s (9 atoms, 480 k-points) to 47 s (18 atoms, 240 k-points) on 16 vCPUs (AMD EPYC), summing to 21 min.", "phonopy, phonon spectrum and thermal properties from given force constants (9 atoms): 2 s on 4 vCPUs (Intel Xeon).", "phonopy, phonon density of states from given force constants (9 atoms): 1 s on 4 vCPUs (Intel Xeon).", "Together these used 5.5 vCPU-hours."]}}